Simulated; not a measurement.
{"formula": "GdSnO", "space_group": "P4/nmm", "property": "phonon-limited electrical resistivity", "method": {"name": "Harmonic phonons and their coupling to each spin's electrons by linear response in PBEsol, without spin–orbit coupling, and then the Boltzmann equation with the spins held in the ground state's order, whose result our own script scales to the converged plasma energies", "program": "dft", "known_error": "It leaves out magnons and disorder of the spins, and in our tests it gave 0.24 to 0.79 times the measured resistivities of seven magnets that are ordered at 300 K, and Fe's current a polarisation of 21%, against 77% measured in a film (arXiv:2412.20531), but no crystal in those tests has f electrons among its bands."}, "notes": ["The mesh of phonons stands for a supercell 11 Å wide.", "The resistivity that is given without an axis is the inverse of the conductivity's mean over directions, any mean free path is a mean too, and each plasma energy a root mean square.", "Magnons and disorder of the spins are left out. They add to the resistivity and mix the two spins' currents, the more so the nearer the ordering temperature is, which isn't calculated here. PBEsol treats the f electrons of Gd as ordinary band electrons, which is wrong where they are nearly localised.", "A magnet's phonons are interpolated plainly, with no correction from the mesh for the Fermi surface, which can put λ a fifth or more off.", "These numbers are for spins that are held in order, which can itself make directions differ. If the real crystal orders only below 300 K, or not at all, then at 300 K its current isn't polarised, and any disordered moments may scatter more than the phonons do.", "It's in PBEsol since we don't run r²SCAN's linear response on magnets.", "The remaining notes are on the crystal's structure and ground state.", "Without a U, r²SCAN can turn an insulating oxide or halide with moments into a metal.", "r²SCAN can choose the wrong magnetic order in a metal."], "caution": "Some of these results are doubtful; see the notes after them.", "structure": {"origin_choice": 2, "cell": {"a": 3.979, "c": 7.918}, "sites": [["Gd", "2c", 0.25, 0.25, 0.1391], ["Sn", "2c", 0.25, 0.25, 0.5768], ["O", "2a", 0.75, 0.25, 0]], "relaxed_in": "r²SCAN", "starting_structure": "a guess, made by putting other elements into another crystal's structure, and relaxing or resizing it with learned potentials"}, "values": {"resistivity_300K_microohm_cm": 26, "resistivity_by_axis_300K_microohm_cm": {"a": 18, "c": 180}, "current_weighted_mean_free_path_300K_nm": 8.0, "size_of_the_currents_spin_polarisation_percent": 0, "carriers_by_spin": {"each": {"plasma_energy_eV": 3.4, "states_at_fermi_level_per_eV_per_atom": 0.1, "electron_phonon_coupling_lambda": 0.47, "transport_electron_phonon_coupling": 0.58}}}, "ground_state": {"method": "r²SCAN", "program": "dft", "energy_above_hull_meV_per_atom": 0, "magnetic_order": "antiferromagnetic"}, "notes_on_the_results": {"notes": ["The values aren't for the structure given, but for the one to which it relaxes again in PBEsol, where its volume is 3.1% smaller. The moments within its atoms' spheres are 2% below the ground state's.", "The two spins conduct alike along every direction, so the current isn't polarised.", "Any mean free path isn't scaled to the converged plasma energies, and its convergence wasn't checked. With an eighth of the points on the mesh for the Fermi surface, the resistivity differs by up to 11%. For any spin that carries much of the current, the full mesh's density of states is within 3% of the converged one. The phonons' own mesh wasn't refined. At q = (0, 0, 0.5), q = (0.5, 0, 0.5) and q = (0.5, 0.5, 0.5) in the reciprocal axes of the cell that is given, where a distortion would double the primitive cell, the phonons are merely interpolated, so an instability there could be missed."]}, "run_times": {"this_property": ["PBEsol single point, 2 runs (6 atoms, spin-polarised): 8 s (64 k-points) and 26 s (810 k-points) on 4 vCPUs (Intel Xeon).", "PBEsol relaxation (6 atoms, 294 k-points, spin-polarised, 6 steps): 23 s on 4 vCPUs (Intel Xeon).", "PBEsol DFPT electron–phonon coupling with its ground state and Boltzmann resistivity (6 atoms, 216 k-points, 8-point q-mesh, 4,096-point fine k- and q-mesh, spin-polarised): 14 min on 16 vCPUs (Intel Xeon).", "Together these used 3.7 vCPU-hours."]}}